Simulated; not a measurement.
{"formula": "P2Te2O9", "space_group": "Cc", "property": "shifts of the vibrations at Γ with pressure", "method": {"name": "harmonic modes at Γ, from force constants by perturbation theory in r²SCAN, in cells with 2% less and more volume, with the shape and atoms relaxed", "program": "The DFT code, with our own scripts for the modes and their slopes", "known_error": "In our tests on 14 insulators without moments, half of 62 measured slopes, all under 10 cm⁻¹ per GPa, were met within 0.4, and nine in ten within 1.1."}, "notes": ["A Grüneisen parameter is −d ln ν/d ln V, and a slope is that times the frequency over the bulk modulus, both at zero pressure and 0 K.", "In our tests, two codes' Grüneisen parameters differed by up to 0.15 for lines above 170 cm⁻¹, and mostly by up to 0.4 for those from 90 to 150, and none under 90 was compared. For a line near 90 cm⁻¹ that pressure softens fast, they were −5.9 and −4.4.", "Polar modes are taken at their transverse frequencies.", "The cell's angles change too, so the axes' changes needn't add up to the volume's.", "The values leave out spin–orbit coupling.", "The remaining notes are on the crystal's structure and ground state.", "The gap in r²SCAN is typically 20 to 30% too narrow, by our tests.", "With spin–orbit coupling a gap in r²SCAN is usually too narrow, so it needn't be nearer the real one than the gap without."], "values": {"highest_mode_slope_cm-1_per_GPa": 3.2, "highest_mode_gruneisen_parameter": 0.16, "least_gruneisen_parameter_of_modes_from_50_cm-1": 0.1, "modes": [{"frequency_cm-1": 61, "symmetry": "A″", "allowed_in": "Raman and infrared", "gruneisen_parameter": 0.9, "slope_cm-1_per_GPa": 0.9, "kinetic_energy_and_motion": "Te 49%, O 34%, P 16%"}, {"frequency_cm-1": 70, "symmetry": "A′", "allowed_in": "Raman and infrared", "gruneisen_parameter": 1.4, "slope_cm-1_per_GPa": 1.8, "kinetic_energy_and_motion": "Te 45%, O 44%"}, {"frequency_cm-1": 80, "symmetry": "A″", "allowed_in": "Raman and infrared", "gruneisen_parameter": 1.7, "slope_cm-1_per_GPa": 2.4, "kinetic_energy_and_motion": "O 54%, Te 42%"}, {"frequency_cm-1": 86, "symmetry": "A′", "allowed_in": "Raman and infrared", "gruneisen_parameter": 1.1, "slope_cm-1_per_GPa": 1.6, "kinetic_energy_and_motion": "Te 60%, O 38%"}, {"frequency_cm-1": 100, "symmetry": "A″", "allowed_in": "Raman and infrared", "gruneisen_parameter": 0.7, "slope_cm-1_per_GPa": 1.2, "kinetic_energy_and_motion": "O 58%, Te 38%"}, {"frequency_cm-1": 104, "symmetry": "A″", "allowed_in": "Raman and infrared", "gruneisen_parameter": 0.3, "slope_cm-1_per_GPa": 0.5, "kinetic_energy_and_motion": "Te 50%, O 40%"}, {"frequency_cm-1": 107, "symmetry": "A′", "allowed_in": "Raman and infrared", "gruneisen_parameter": 2.1, "slope_cm-1_per_GPa": 4.1, "kinetic_energy_and_motion": "Te 67%, O 28%"}, {"frequency_cm-1": 119, "symmetry": "A′", "allowed_in": "Raman and infrared", "gruneisen_parameter": 1.7, "slope_cm-1_per_GPa": 3.6, "kinetic_energy_and_motion": "O 73%, P 17%; shifts PO₄ groups"}, {"frequency_cm-1": 122, "symmetry": "A″", "allowed_in": "Raman and infrared", "gruneisen_parameter": 1.1, "slope_cm-1_per_GPa": 2.4, "kinetic_energy_and_motion": "Te 49%, O 41%"}, {"frequency_cm-1": 132, "symmetry": "A′", "allowed_in": "Raman and infrared", "gruneisen_parameter": 1.4, "slope_cm-1_per_GPa": 3.3, "kinetic_energy_and_motion": "O 72%, Te 17%"}, {"frequency_cm-1": 147, "symmetry": "A″", "allowed_in": "Raman and infrared", "gruneisen_parameter": 1.2, "slope_cm-1_per_GPa": 3.1, "kinetic_energy_and_motion": "O 69%, Te 24%"}, {"frequency_cm-1": 153, "symmetry": "A′", "allowed_in": "Raman and infrared", "gruneisen_parameter": 0.6, "slope_cm-1_per_GPa": 1.5, "kinetic_energy_and_motion": "O 69%, Te 20%"}, {"frequency_cm-1": 171, "symmetry": "A″", "allowed_in": "Raman and infrared", "gruneisen_parameter": 0.99, "slope_cm-1_per_GPa": 3.0, "kinetic_energy_and_motion": "O 85%; turns PO₄ groups"}, {"frequency_cm-1": 175, "symmetry": "A″", "allowed_in": "Raman and infrared", "gruneisen_parameter": 0.75, "slope_cm-1_per_GPa": 2.3, "kinetic_energy_and_motion": "O 65%, Te 20%, P 15%"}, {"frequency_cm-1": 177, "symmetry": "A′", "allowed_in": "Raman and infrared", "gruneisen_parameter": 1.21, "slope_cm-1_per_GPa": 3.8, "kinetic_energy_and_motion": "O 48%, Te 39%"}, {"frequency_cm-1": 184, "symmetry": "A′", "allowed_in": "Raman and infrared", "gruneisen_parameter": 0.56, "slope_cm-1_per_GPa": 1.8, "kinetic_energy_and_motion": "O 58%, Te 30%"}, {"frequency_cm-1": 186, "symmetry": "A″", "allowed_in": "Raman and infrared", "gruneisen_parameter": 0.78, "slope_cm-1_per_GPa": 2.6, "kinetic_energy_and_motion": "O 56%, Te 30%"}, {"frequency_cm-1": 193, "symmetry": "A′", "allowed_in": "Raman and infrared", "gruneisen_parameter": 0.74, "slope_cm-1_per_GPa": 2.5, "kinetic_energy_and_motion": "O 84%; turns PO₄ groups"}, {"frequency_cm-1": 195, "symmetry": "A′", "allowed_in": "Raman and infrared", "gruneisen_parameter": 0.85, "slope_cm-1_per_GPa": 2.9, "kinetic_energy_and_motion": "O 52%, Te 35%"}, {"frequency_cm-1": 197, "symmetry": "A″", "allowed_in": "Raman and infrared", "gruneisen_parameter": 0.48, "slope_cm-1_per_GPa": 1.7, "kinetic_energy_and_motion": "O 74%, Te 22%"}, {"frequency_cm-1": 213, "symmetry": "A″", "allowed_in": "Raman and infrared", "gruneisen_parameter": 0.74, "slope_cm-1_per_GPa": 2.8, "kinetic_energy_and_motion": "O 50%, Te 38%"}, {"frequency_cm-1": 216, "symmetry": "A′", "allowed_in": "Raman and infrared", "gruneisen_parameter": 0.9, "slope_cm-1_per_GPa": 3.4, "kinetic_energy_and_motion": "O 64%, Te 23%"}, {"frequency_cm-1": 227, "symmetry": "A″", "allowed_in": "Raman and infrared", "gruneisen_parameter": 0.77, "slope_cm-1_per_GPa": 3.1, "kinetic_energy_and_motion": "O 61%, Te 31%"}, {"frequency_cm-1": 237, "symmetry": "A′", "allowed_in": "Raman and infrared", "gruneisen_parameter": 1.16, "slope_cm-1_per_GPa": 4.8, "kinetic_energy_and_motion": "O 68%, Te 23%"}, {"frequency_cm-1": 237, "symmetry": "A″", "allowed_in": "Raman and infrared", "gruneisen_parameter": 0.64, "slope_cm-1_per_GPa": 2.7, "kinetic_energy_and_motion": "O 77%"}, {"frequency_cm-1": 238, "symmetry": "A′", "allowed_in": "Raman and infrared", "gruneisen_parameter": 0.58, "slope_cm-1_per_GPa": 2.5, "kinetic_energy_and_motion": "O 46%, Te 46%"}, {"frequency_cm-1": 257, "symmetry": "A″", "allowed_in": "Raman and infrared", "gruneisen_parameter": 0.47, "slope_cm-1_per_GPa": 2.2, "kinetic_energy_and_motion": "O 48%, Te 43%"}, {"frequency_cm-1": 272, "symmetry": "A′", "allowed_in": "Raman and infrared", "gruneisen_parameter": 0.53, "slope_cm-1_per_GPa": 2.5, "kinetic_energy_and_motion": "O 74%"}, {"frequency_cm-1": 285, "symmetry": "A′", "allowed_in": "Raman and infrared", "gruneisen_parameter": 1.0, "slope_cm-1_per_GPa": 5.1, "kinetic_energy_and_motion": "O 90%; turns PO₄ groups"}, {"frequency_cm-1": 294, "symmetry": "A″", "allowed_in": "Raman and infrared", "gruneisen_parameter": 0.63, "slope_cm-1_per_GPa": 3.3, "kinetic_energy_and_motion": "O 68%, Te 20%"}, {"frequency_cm-1": 313, "symmetry": "A″", "allowed_in": "Raman and infrared", "gruneisen_parameter": 0.64, "slope_cm-1_per_GPa": 3.5, "kinetic_energy_and_motion": "O 72%, P 20%"}, {"frequency_cm-1": 324, "symmetry": "A′", "allowed_in": "Raman and infrared", "gruneisen_parameter": 0.91, "slope_cm-1_per_GPa": 5.2, "kinetic_energy_and_motion": "O 96%"}, {"frequency_cm-1": 332, "symmetry": "A″", "allowed_in": "Raman and infrared", "gruneisen_parameter": 1.05, "slope_cm-1_per_GPa": 6.2, "kinetic_energy_and_motion": "O 92%"}, {"frequency_cm-1": 346, "symmetry": "A″", "allowed_in": "Raman and infrared", "gruneisen_parameter": 0.94, "slope_cm-1_per_GPa": 5.7, "kinetic_energy_and_motion": "O 77%, Te 21%; turns PO₄ groups"}, {"frequency_cm-1": 355, "symmetry": "A′", "allowed_in": "Raman and infrared", "gruneisen_parameter": 0.93, "slope_cm-1_per_GPa": 5.8, "kinetic_energy_and_motion": "O 95%"}, {"frequency_cm-1": 365, "symmetry": "A″", "allowed_in": "Raman and infrared", "gruneisen_parameter": 0.53, "slope_cm-1_per_GPa": 3.5, "kinetic_energy_and_motion": "O 97%; bends PO₄ groups"}, {"frequency_cm-1": 367, "symmetry": "A′", "allowed_in": "Raman and infrared", "gruneisen_parameter": 0.55, "slope_cm-1_per_GPa": 3.6, "kinetic_energy_and_motion": "O 98%; bends PO₄ groups"}, {"frequency_cm-1": 393, "symmetry": "A′", "allowed_in": "Raman and infrared", "gruneisen_parameter": 0.49, "slope_cm-1_per_GPa": 3.4, "kinetic_energy_and_motion": "O 89%; bends PO₄ groups"}, {"frequency_cm-1": 410, "symmetry": "A″", "allowed_in": "Raman and infrared", "gruneisen_parameter": 0.65, "slope_cm-1_per_GPa": 4.7, "kinetic_energy_and_motion": "O 90%; bends PO₄ groups"}, {"frequency_cm-1": 411, "symmetry": "A′", "allowed_in": "Raman and infrared", "gruneisen_parameter": 0.52, "slope_cm-1_per_GPa": 3.8, "kinetic_energy_and_motion": "O 85%"}, {"frequency_cm-1": 420, "symmetry": "A″", "allowed_in": "Raman and infrared", "gruneisen_parameter": 0.32, "slope_cm-1_per_GPa": 2.4, "kinetic_energy_and_motion": "O 81%, Te 15%"}, {"frequency_cm-1": 441, "symmetry": "A″", "allowed_in": "Raman and infrared", "gruneisen_parameter": 0.47, "slope_cm-1_per_GPa": 3.7, "kinetic_energy_and_motion": "O 94%; bends PO₄ groups"}, {"frequency_cm-1": 442, "symmetry": "A′", "allowed_in": "Raman and infrared", "gruneisen_parameter": 0.49, "slope_cm-1_per_GPa": 3.8, "kinetic_energy_and_motion": "O 95%; bends PO₄ groups"}, {"frequency_cm-1": 457, "symmetry": "A″", "allowed_in": "Raman and infrared", "gruneisen_parameter": 0.4, "slope_cm-1_per_GPa": 3.2, "kinetic_energy_and_motion": "O 88%; bends PO₄ groups"}, {"frequency_cm-1": 469, "symmetry": "A′", "allowed_in": "Raman and infrared", "gruneisen_parameter": 0.38, "slope_cm-1_per_GPa": 3.2, "kinetic_energy_and_motion": "O 83%; bends PO₄ groups"}, {"frequency_cm-1": 517, "symmetry": "A″", "allowed_in": "Raman and infrared", "gruneisen_parameter": 0.17, "slope_cm-1_per_GPa": 1.5, "kinetic_energy_and_motion": "O 77%, P 22%; bends PO₄ groups"}, {"frequency_cm-1": 519, "symmetry": "A′", "allowed_in": "Raman and infrared", "gruneisen_parameter": 0.1, "slope_cm-1_per_GPa": 1.0, "kinetic_energy_and_motion": "O 83%, P 16%; bends PO₄ groups"}, {"frequency_cm-1": 536, "symmetry": "A″", "allowed_in": "Raman and infrared", "gruneisen_parameter": 0.14, "slope_cm-1_per_GPa": 1.4, "kinetic_energy_and_motion": "O 72%, P 26%; bends PO₄ groups"}, {"frequency_cm-1": 537, "symmetry": "A′", "allowed_in": "Raman and infrared", "gruneisen_parameter": 0.2, "slope_cm-1_per_GPa": 1.9, "kinetic_energy_and_motion": "O 72%, P 26%; bends PO₄ groups"}, {"frequency_cm-1": 563, "symmetry": "A′", "allowed_in": "Raman and infrared", "gruneisen_parameter": 0.25, "slope_cm-1_per_GPa": 2.5, "kinetic_energy_and_motion": "O 75%, P 25%; bends PO₄ groups"}, {"frequency_cm-1": 573, "symmetry": "A′", "allowed_in": "Raman and infrared", "gruneisen_parameter": 0.26, "slope_cm-1_per_GPa": 2.6, "kinetic_energy_and_motion": "O 76%, P 23%; bends PO₄ groups"}, {"frequency_cm-1": 580, "symmetry": "A″", "allowed_in": "Raman and infrared", "gruneisen_parameter": 0.13, "slope_cm-1_per_GPa": 1.4, "kinetic_energy_and_motion": "O 75%, P 23%; bends PO₄ groups"}, {"frequency_cm-1": 589, "symmetry": "A″", "allowed_in": "Raman and infrared", "gruneisen_parameter": 0.46, "slope_cm-1_per_GPa": 4.8, "kinetic_energy_and_motion": "O 77%, P 22%; bends PO₄ groups"}, {"frequency_cm-1": 590, "symmetry": "A′", "allowed_in": "Raman and infrared", "gruneisen_parameter": 0.22, "slope_cm-1_per_GPa": 2.2, "kinetic_energy_and_motion": "O 71%, P 26%; bends PO₄ groups"}, {"frequency_cm-1": 592, "symmetry": "A″", "allowed_in": "Raman and infrared", "gruneisen_parameter": 0.4, "slope_cm-1_per_GPa": 4.2, "kinetic_energy_and_motion": "O 77%, P 22%; bends PO₄ groups"}, {"frequency_cm-1": 610, "symmetry": "A′", "allowed_in": "Raman and infrared", "gruneisen_parameter": 0.43, "slope_cm-1_per_GPa": 4.6, "kinetic_energy_and_motion": "O 79%, P 19%; bends PO₄ groups"}, {"frequency_cm-1": 614, "symmetry": "A″", "allowed_in": "Raman and infrared", "gruneisen_parameter": 0.43, "slope_cm-1_per_GPa": 4.7, "kinetic_energy_and_motion": "O 82%, P 16%; bends PO₄ groups"}, {"frequency_cm-1": 751, "symmetry": "A′", "allowed_in": "Raman and infrared", "gruneisen_parameter": 0.72, "slope_cm-1_per_GPa": 9.6, "kinetic_energy_and_motion": "O 92%; stretches Te–O"}, {"frequency_cm-1": 765, "symmetry": "A″", "allowed_in": "Raman and infrared", "gruneisen_parameter": 0.7, "slope_cm-1_per_GPa": 9.4, "kinetic_energy_and_motion": "O 90%; stretches Te–O"}, {"frequency_cm-1": 944, "symmetry": "A′", "allowed_in": "Raman and infrared", "gruneisen_parameter": 0.35, "slope_cm-1_per_GPa": 5.9, "kinetic_energy_and_motion": "O 78%, P 22%; stretches P–O"}, {"frequency_cm-1": 948, "symmetry": "A″", "allowed_in": "Raman and infrared", "gruneisen_parameter": 0.35, "slope_cm-1_per_GPa": 5.9, "kinetic_energy_and_motion": "O 82%, P 18%; stretches P–O"}, {"frequency_cm-1": 953, "symmetry": "A′", "allowed_in": "Raman and infrared", "gruneisen_parameter": 0.36, "slope_cm-1_per_GPa": 6.1, "kinetic_energy_and_motion": "O 69%, P 30%; stretches P–O"}, {"frequency_cm-1": 954, "symmetry": "A″", "allowed_in": "Raman and infrared", "gruneisen_parameter": 0.37, "slope_cm-1_per_GPa": 6.3, "kinetic_energy_and_motion": "O 60%, P 39%; stretches P–O antisymmetrically"}, {"frequency_cm-1": 957, "symmetry": "A″", "allowed_in": "Raman and infrared", "gruneisen_parameter": 0.26, "slope_cm-1_per_GPa": 4.4, "kinetic_energy_and_motion": "O 90%; stretches P–O"}, {"frequency_cm-1": 960, "symmetry": "A′", "allowed_in": "Raman and infrared", "gruneisen_parameter": 0.31, "slope_cm-1_per_GPa": 5.3, "kinetic_energy_and_motion": "O 58%, P 42%; stretches P–O antisymmetrically"}, {"frequency_cm-1": 971, "symmetry": "A′", "allowed_in": "Raman and infrared", "gruneisen_parameter": 0.27, "slope_cm-1_per_GPa": 4.6, "kinetic_energy_and_motion": "O 87%; stretches P–O"}, {"frequency_cm-1": 971, "symmetry": "A″", "allowed_in": "Raman and infrared", "gruneisen_parameter": 0.35, "slope_cm-1_per_GPa": 5.9, "kinetic_energy_and_motion": "O 72%, P 27%; stretches P–O"}, {"frequency_cm-1": 981, "symmetry": "A′", "allowed_in": "Raman and infrared", "gruneisen_parameter": 0.34, "slope_cm-1_per_GPa": 6.0, "kinetic_energy_and_motion": "O 68%, P 32%; stretches P–O antisymmetrically"}, {"frequency_cm-1": 987, "symmetry": "A′", "allowed_in": "Raman and infrared", "gruneisen_parameter": 0.43, "slope_cm-1_per_GPa": 7.5, "kinetic_energy_and_motion": "O 63%, P 37%; stretches P–O antisymmetrically"}, {"frequency_cm-1": 991, "symmetry": "A″", "allowed_in": "Raman and infrared", "gruneisen_parameter": 0.44, "slope_cm-1_per_GPa": 7.7, "kinetic_energy_and_motion": "O 59%, P 41%; stretches P–O antisymmetrically"}, {"frequency_cm-1": 999, "symmetry": "A′", "allowed_in": "Raman and infrared", "gruneisen_parameter": 0.35, "slope_cm-1_per_GPa": 6.3, "kinetic_energy_and_motion": "O 58%, P 41%; stretches P–O antisymmetrically"}, {"frequency_cm-1": 1006, "symmetry": "A″", "allowed_in": "Raman and infrared", "gruneisen_parameter": 0.25, "slope_cm-1_per_GPa": 4.5, "kinetic_energy_and_motion": "O 63%, P 37%; stretches P–O antisymmetrically"}, {"frequency_cm-1": 1040, "symmetry": "A″", "allowed_in": "Raman and infrared", "gruneisen_parameter": 0.31, "slope_cm-1_per_GPa": 5.7, "kinetic_energy_and_motion": "O 62%, P 38%; stretches P–O antisymmetrically"}, {"frequency_cm-1": 1078, "symmetry": "A′", "allowed_in": "Raman and infrared", "gruneisen_parameter": 0.29, "slope_cm-1_per_GPa": 5.6, "kinetic_energy_and_motion": "O 62%, P 38%; stretches P–O antisymmetrically"}, {"frequency_cm-1": 1114, "symmetry": "A″", "allowed_in": "Raman and infrared", "gruneisen_parameter": 0.16, "slope_cm-1_per_GPa": 3.2, "kinetic_energy_and_motion": "O 59%, P 40%; stretches P–O antisymmetrically"}], "bulk_modulus_GPa": 57, "percent_change_of_axes_for_1_percent_of_volume": {"a": 0.19, "b": 0.26, "c": 0.5}}, "structure": {"cell": {"a": 5.373, "b": 13.675, "c": 9.606, "beta": 103.4}, "sites": [["P", "4a", 0, 0.0971, 0], ["P", "4a", 0.0588, 0.1832, 0.5913], ["Te", "4a", 0.0252, 0.4697, 0.0574], ["Te", "4a", 0.256, 0.2104, 0.2947], ["O", "4a", 0.0051, 0.2039, 0.9519], ["O", "4a", 0.0103, 0.1909, 0.4268], ["O", "4a", 0.0411, 0.2831, 0.6618], ["O", "4a", 0.0736, 0.0934, 0.1651], ["O", "4a", 0.1932, 0.0352, 0.9415], ["O", "4a", 0.2297, 0.4455, 0.4416], ["O", "4a", 0.3296, 0.1407, 0.6469], ["O", "4a", 0.3566, 0.3842, 0.1314], ["O", "4a", 0.4754, 0.1082, 0.3872]], "relaxed_in": "r²SCAN", "starting_structure": "a measured one from the Crystallography Open Database"}, "ground_state": {"method": "r²SCAN", "program": "dft", "energy_above_hull_meV_per_atom": 0, "magnetic_order": "none"}, "notes_on_the_results": {"notes": ["A separate calculation of its harmonic spectrum, by frozen waves, found no imaginary mode at its own wavevectors."]}, "run_times": {"this_property": ["r²SCAN relaxation in a fixed cell, 7 runs (26 atoms, 120 k-points): from 37 s to 77 s (both of those: 4 steps) on 16 vCPUs, summing to 6.5 min.", "r²SCAN DFPT Γ-point phonons with their ground state, 3 runs (26 atoms, 30 k-points): 55 s to 1.9 min each on 16 vCPUs, summing to 3.9 min.", "Together these used 2.8 vCPU-hours."]}}